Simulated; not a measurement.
{"formula": "MgZnV2O6", "space_group": "Cm", "property": "band gap", "method": {"name": "HSE06, without phonons or spin–orbit coupling", "program": "dft", "known_error": "In our tests on seven magnetic oxides of Ti or V, HSE06's gap was 0.9 to 2.2 eV wider than the measured one."}, "notes": ["The least direct gap is taken within one spin.", "HSE06's band edges were sought on its k-mesh, at points where the ground state's bands lie at or near their edges, and where its own levels pointed to a narrower gap. So a place that symmetry doesn't fix is usually taken from those bands, and is only rough.", "Excitations within a partly filled d shell can absorb light far below this gap.", "Coordinates of k are in the reciprocal axes of the conventional cell.", "The remaining notes are on the crystal's structure and ground state.", "r²SCAN+U can choose the wrong magnetic order, or give one to a crystal that really has none.", "A U can give moments to a compound with one d electron that really has none, as it does the metal SrVO₃, and VO₂, whose ions really pair."], "caution": "The crystal's structure or ground state is in some doubt; see the notes after the results.", "structure": {"cell": {"a": 10.297, "b": 3.754, "c": 6.924, "beta": 101.51}, "sites": [["Mg", "2a", 0, 0, 0], ["Zn", "2a", 0.2764, 0, 0.7644], ["V", "2a", 0.347, 0, 0.2257], ["V", "2a", 0.9417, 0, 0.5611], ["O", "2a", 0.0836, 0, 0.7353], ["O", "2a", 0.1847, 0, 0.1549], ["O", "2a", 0.4026, 0, 0.5068], ["O", "2a", 0.4297, 0, 0.0056], ["O", "2a", 0.8165, 0, 0.7155], ["O", "2a", 0.9097, 0, 0.2721]], "relaxed_in": "r²SCAN+U (U = 1 eV on V)", "starting_structure": "a calculated one from the Materials Project"}, "values": {"band_gap_eV": 3.18, "gap_type": "indirect", "valence_top_at": "near k = (0.04, 0.49, −0.5)", "conduction_bottom_at": "near k = (0.94, 0.33, −0.5)", "least_direct_gap_eV": 3.25, "least_direct_gap_at": "near k = (0.04, 0.49, −0.5)", "sizes_of_the_largest_moments_within_atomic_spheres_μB": {"V": 0.74}}, "ground_state": {"method": "r²SCAN+U", "program": "dft", "energy_above_hull_meV_per_atom": 59, "band_gap_eV": 1.54, "magnetic_order": "ferromagnetic", "kind_of_order_is_decided_in_this_method": false}, "notes_on_the_results": {"notes": ["At their nearest, the two edges' k-points lie 0.29 Å⁻¹ apart.", "Both edges belong to the majority spin.", "The remaining notes are on the crystal's structure and ground state.", "Learned potentials relaxed some other structures of this formula and put them higher, and DFT didn't calculate them, so one may still be lower.", "The magnetic order is undecided, since the lowest states are too close to rank with confidence."]}, "run_times": {"this_property": ["HSE06 single point with band energies (10 atoms, 60 k-points, bands at 6 k-points, spin-polarised): 48 s on 16 vCPUs (AMD EPYC)."]}}